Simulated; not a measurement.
{"formula": "Sc6C2I11", "space_group": "P-1", "property": "relaxed structure and formation energy", "method": {"name": "r²SCAN+rVV10", "program": "our DFT code", "known_error": "On compounds with a large volume per atom in our tests, it missed measured formation enthalpies by 0.06 eV per atom and volumes by 1.7% on average. Its competing phases and elements may have used any of our builds. Put on one zero, their energies agreed within 0.13 meV per atom in nine of ten, but about one magnetic run in fifty ended in another state."}, "notes": ["A learned potential took the relaxation's first steps, and DFT finished it. No distortion of lower symmetry was looked for, except any that an order of spins or orbitals brings, so the crystal may be unstable against one.", "The values with spin–orbit coupling rest on a further run, with no atom moved and the spins started along c. All the others leave it out. In our tests on six compounds, our DFT code and VASP differed by 0.01 eV per atom on average in the coupling's effect on the formation energy.", "The hull is built from a list of measured and predicted phases of these elements, in the same method. Most of those were relaxed by a learned potential and then loosely by DFT, which in a few left the potential's cell as it was.", "In our tests the cohesive energies of 22 transition metals missed by 0.4 eV per atom on average, and a compound carries its elements' errors in proportion.", "A label such as Sc1 counts that element's sites, in the structure's order.", "The formation energy is relative to hcp Sc (ferromagnetic in r²SCAN+rVV10, unlike the real metal; the moments lower that metal by about 40 meV per Sc atom), graphite and solid I₂.", "Our list of phases has no other structure of this formula, so none was compared.", "Its gap is called direct or indirect in the zone of the magnetic cell, which is twice as large as the crystal's primitive cell and folds its bands.", "r²SCAN+rVV10 can choose the wrong magnetic order, or give one to a crystal that really has none."], "caution": "Some of these results are doubtful; see the notes after them.", "structure": {"cell": {"a": 9.066, "b": 10.076, "c": 14.203, "alpha": 89.32, "beta": 104.41, "gamma": 110.5}, "sites": [["Sc", "2i", 0.0687, 0.2208, 0.234], ["Sc", "2i", 0.1138, 0.5239, 0.3799], ["Sc", "2i", 0.1215, 0.5779, 0.8582], ["Sc", "2i", 0.1316, 0.8458, 0.6073], ["Sc", "2i", 0.3282, 0.6525, 0.7038], ["Sc", "2i", 0.3595, 0.9479, 0.8487], ["C", "2i", 0.0661, 0.6525, 0.7017], ["C", "2i", 0.1863, 0.7706, 0.7622], ["I", "2i", 0.1193, 0.3725, 0.0645], ["I", "2i", 0.1199, 0.7012, 0.2264], ["I", "2i", 0.118, 0.0376, 0.8929], ["I", "2i", 0.1224, 0.049, 0.3961], ["I", "2i", 0.1284, 0.3737, 0.5638], ["I", "2i", 0.3613, 0.7845, 0.5214], ["I", "2i", 0.366, 0.4665, 0.8506], ["I", "2i", 0.3767, 0.4476, 0.3504], ["I", "2i", 0.3752, 0.1189, 0.684], ["I", "2i", 0.3719, 0.1264, 0.1912], ["I", "2i", 0.3788, 0.7888, 0.0228]], "relaxed_in": "r²SCAN+rVV10", "before_relaxation": {"source": "a calculated one from the Materials Project", "space_group": "P-1", "cell": {"a": 9.236, "b": 10.299, "c": 14.462, "alpha": 90.03, "beta": 104.59, "gamma": 110.55}, "sites": [["Sc", "2i", 0.0659, 0.2223, 0.2354], ["Sc", "2i", 0.1115, 0.5212, 0.3798], ["Sc", "2i", 0.1237, 0.5833, 0.8553], ["Sc", "2i", 0.1315, 0.8425, 0.6097], ["Sc", "2i", 0.3254, 0.6544, 0.7036], ["Sc", "2i", 0.358, 0.9463, 0.848], ["C", "2i", 0.0671, 0.6535, 0.7014], ["C", "2i", 0.1863, 0.7706, 0.7616], ["I", "2i", 0.1126, 0.369, 0.0685], ["I", "2i", 0.1153, 0.6936, 0.2287], ["I", "2i", 0.1173, 0.0337, 0.8903], ["I", "2i", 0.1192, 0.056, 0.3948], ["I", "2i", 0.1269, 0.3778, 0.5626], ["I", "2i", 0.3548, 0.7801, 0.5229], ["I", "2i", 0.3639, 0.4734, 0.8477], ["I", "2i", 0.3708, 0.4464, 0.3512], ["I", "2i", 0.3726, 0.1124, 0.6857], ["I", "2i", 0.3777, 0.1278, 0.193], ["I", "2i", 0.38, 0.7929, 0.0205]]}}, "values": {"formation_energy_eV_per_atom": -1.313, "energy_above_hull_meV_per_atom": 0, "cohesive_energy_eV_per_atom": 4.3, "band_gap_eV": 0.72, "gap_is_direct": true, "least_direct_gap_eV": 0.72, "density_g_per_cm3": 4.78, "volume_Å3_per_atom": 30.87, "magnetic_order": "antiferromagnetic", "kind_of_order_is_decided_in_this_method": false, "net_moment_μB_per_formula_unit": 0.0, "formation_energy_with_spin_orbit_eV_per_atom": -1.298, "band_gap_with_spin_orbit_eV": 0.72, "dimensions_of_bonding": 3, "is_polar": false, "nearest_neighbours_Å": {"C–C": 1.41, "Sc–C": 2.06, "Sc–I": 2.8}, "neighbours": {"Sc1": "2 C at 2.36 and 2.37 Å (35° apart), 5 I (4 at 2.88 to 3.01 and 1 at 3.39 Å) and 2 Sc at 3.16 and 3.17 Å", "Sc2 and Sc6": "1 C at 2.06 to 2.07 Å and 5 I at 2.80 to 3.12 Å [ScCI₅ octahedron, uneven bonds, angles 82 to 95°]", "Sc3 and Sc4": "2 C at 2.31 to 2.35 Å (35° apart), 5 I (4 at 2.84 to 3.16 and 1 at 3.57 to 3.61 Å) and 3 Sc at 3.15 to 3.49 Å", "Sc5": "2 C at 2.32 and 2.37 Å (35° apart), 5 I at 2.82 to 3.42 Å and 2 Sc at 3.15 and 3.16 Å", "C1": "1 C at 1.41 Å and 5 Sc (1 at 2.06 and 4 at 2.33 to 2.37 Å)", "C2": "1 C at 1.41 Å and 5 Sc at 2.07 to 2.36 Å", "I1, I4 and I8": "3 Sc (2 at 2.84 to 3.01 and 1 at 3.42 to 3.61 Å, the nearest two 67 to 74° apart)", "I2, I3, I7 and I9": "2 Sc at 2.80 to 2.93 Å (68 to 76° apart)", "I5": "4 Sc (2 at 3.00, 1 at 3.15 and 1 at 3.16 Å)", "I6": "3 Sc (1 at 2.90, 1 at 2.93 and 1 at 3.12 Å)", "I10": "3 Sc (1 at 2.90, 1 at 2.96 and 1 at 3.39 Å, the nearest two 74° apart)", "I11": "3 Sc (1 at 2.93, 1 at 3.06 and 1 at 3.09 Å)"}, "lowest_mixture_of_other_formulas": [{"formula": "Sc3CI5", "space_group": "P-1", "share_of_atoms": 0.829, "formation_energy_eV_per_atom": -1.306, "structure_is_by_analogy": true}, {"formula": "ScI3", "space_group": "R-3", "share_of_atoms": 0.158, "formation_energy_eV_per_atom": -1.437, "structure_is_by_analogy": true}, {"formula": "C", "share_of_atoms": 0.013}], "energy_above_that_mixture_meV_per_atom": -3}, "notes_on_the_results": {"notes": ["Through its 1 to 2 C and 5 I, each Sc shares faces with 0 to 2 Sc, edges with 4 to 7 Sc, and corners with 1 to 3 Sc.", "The strongest bonds, judged by their lengths, form a three-dimensional network, which would be layers without the Sc–I bonds of 3.57 Å or more.", "The relaxed crystal is itself among the listed phases, one from the Materials Project, and the Materials Project or the COD lists a sample in its space group.", "The magnetic order is undecided, since the lowest states are too close to rank with confidence.", "The gap depends on the order: in r²SCAN+rVV10 and on the same k-points, another state, with a net moment of 1.0 μB per formula unit, has a gap that is 0.18 eV narrower.", "Where a spin is spread over several atoms, as here, the gap in r²SCAN+rVV10 was typically about half of HSE06's in our tests."]}, "run_times": {"relaxation_and_ground_state": ["The learned potential PET-MAD, first guess at the structure, which DFT may not use (38 atoms): 12 s on 4 vCPUs (Intel Xeon).", "Our DFT code, r²SCAN+rVV10 single point, 10 runs (38 atoms): from 24 s (12 k-points, light settings) to 3.7 min (12 k-points, spin-polarised, light settings) on 4 vCPUs, summing to 17 min.", "Our DFT code, r²SCAN+rVV10 single point, 9 runs (spin-polarised): from 4 s (76 atoms, 6 k-points, light settings) to 5 s (38 atoms, 48 k-points) on one H100 GPU, summing to 40 s.", "Our DFT code, r²SCAN+rVV10 single point, 23 runs (spin-polarised, light settings): from 23 s (38 atoms, 18 k-points) to 2.1 min (76 atoms, 9 k-points) on 16 vCPUs, summing to 21 min.", "Our DFT code, r²SCAN+rVV10 relaxation, 3 runs (spin-polarised): from 65 s (38 atoms, 18 k-points, 6 steps) to 2.6 min (76 atoms, 24 k-points, 2 steps) on 16 vCPUs, summing to 5.1 min.", "Our DFT code, r²SCAN+rVV10 relaxation, 2 runs (spin-polarised, 2 steps): 6 s (38 atoms, 48 k-points) and 9 s (76 atoms, 24 k-points) on one H100 GPU.", "Our DFT code, r²SCAN+rVV10 single point with band energies, 2 runs (76 atoms, 24 k-points, spin-polarised): 14 s (bands at 44 k-points) and 19 s (bands at 73 k-points) on one H100 GPU.", "Our DFT code, r²SCAN+rVV10 single point with band energies (76 atoms, 6 k-points, bands at 12 k-points, spin-polarised): 99 s on 16 vCPUs (Intel Xeon).", "Our DFT code, r²SCAN+rVV10+SOC single point with band energies (76 atoms, 6 k-points, bands at 12 k-points): 2.3 h on 32 vCPUs (Intel Xeon).", "Together these used 82 vCPU-hours and 88 s of an H100."]}}